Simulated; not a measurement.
{"formula": "Ga7AlAs8", "space_group": "F-43m", "property": "a dopant's or impurity's charge states, levels and formation energy", "of": {"defect": "Pt on Al's site"}, "series": ["Guests on Al's site in Ga7AlAs8 (F-43m)", "Pt on Al's site in different crystals"], "results": {"r²SCAN": {"method": {"name": "r²SCAN supercell at one k-point, searched from several starting structures in PBEsol, corrected for its size, and set against HSE06's band edges, with the energies of the states that are stable or nearly so from a larger supercell of 128 atoms at four k-points", "program": "VASP 6.6.1 for the supercells and the alignment of the band edges, and our DFT code for the host's permittivities, gap in HSE06 and competing phases, with our own scripts for the search, the relaxations and the size correction", "known_error": "As it's run here, against 33 measured levels of 4d and 5d metals on a site (21 in Si or Ge), this method was 0.18 eV off on average, or 14% of the gap (35% at worst), and mostly too high, where guessing mid-gap is 26% off. Any that it didn't find in the gap (5) count as at its edge. That passed our mark. The tests of the method as it's run here weren't blind: the calculation, and our rules for which values count, were refined after results on those cases had been seen, though nothing was fitted to them. Formation energies were checked only for 8 interstitial 3d metals in Si, and were 0.43 eV (16%) from measured ones on average, and mostly too low.", "formation_energies": "They are VASP's, all raised by 0.01 eV, which is our DFT code's difference from it on single points at a charge of 0, each with its own elements. That is because VASP's PAW files here are lighter."}, "values": {"host_band_gap_in_HSE06_eV": 1.48, "stable_charges": [1, 0, -1, -2], "further_charges_may_be_stable": true, "transition_levels": [{"charges": "+1/0", "above_valence_band_eV": null, "below_conduction_band_eV": null}, {"charges": "0/-1", "above_valence_band_eV": 0.79, "below_conduction_band_eV": 0.69}, {"charges": "-1/-2", "above_valence_band_eV": 1.3, "below_conduction_band_eV": 0.18}], "formation_energy_with_fermi_level_at_valence_band_top_eV": {"+1": null, "0": 2.54, "-1": 3.33, "-2": 4.63, "-3": 6.43}, "formation_energy_with_fermi_level_in_mid_gap_eV": 2.54, "growth_for_these_energies": {"favours_the_defect": "most", "chemical_potentials_from_elements_at_0_K_eV": {"Pt": -1.24, "Al": -0.98}, "in_equilibrium_with": ["solid PtAs₂ from the Materials Project", "solid AlAs from the Materials Project", "solid PtAl from the Materials Project"]}, "unpaired_electrons": {"+1": 0, "0": 1, "-1": 2, "-2": 1}, "capture_of_a_carrier": {"check_of_the_relaxation_energy": {"method": "r²SCAN in VASP, on its own structures, corrected for each cell's size", "in_the_first_supercell_at_one_k_point_eV": 0.08, "in_128_atoms_with_four_k_points_eV": 0.08, "note": "With those four the defect's level is a partly filled band, which can hide a real Jahn–Teller distortion, so that cell's value may itself be too low."}, "charge_before": -1, "captures": "hole", "zero_phonon_line_eV": 0.79, "relaxation_energy_eV": 0.08, "mean_phonon_energy_meV": null, "huang_rhys_factor": null, "classical_barrier_to_nonradiative_capture_eV": null, "emission_peak_if_radiative_eV": 0.72, "emission_width_at_300_K_eV": 0.15}}, "bader_charges": {"method": "Bader's partition of r²SCAN's density in our DFT code, on VASP's structures and spins, in units of e. They are usually much smaller than formal charges.", "by_the_cell's_charge": {"+1": {"guest": -0.36, "atom_that_it_replaces": 2.1, "nearest_neighbours": [{"element": "As", "count": 4, "mean_charge": -0.42, "in_the_perfect_crystal": -1.11}]}, "0": {"guest": -0.38, "atom_that_it_replaces": 2.1, "nearest_neighbours": [{"element": "As", "count": 4, "mean_charge": -0.46, "in_the_perfect_crystal": -1.11}]}, "−1": {"guest": -0.4, "atom_that_it_replaces": 2.1, "nearest_neighbours": [{"element": "As", "count": 4, "mean_charge": -0.51, "in_the_perfect_crystal": -1.11}]}, "−2": {"guest": -0.49, "atom_that_it_replaces": 2.1, "nearest_neighbours": [{"element": "As", "count": 4, "mean_charge": -0.52, "in_the_perfect_crystal": -1.11}]}}}, "second_code": {"method": "Our DFT code repeated the stable states in r²SCAN as single points on VASP's structures and spins, with its own PAW files and its own energies of the elements. It then searched each for a lower electronic state, with the spin free and the atoms held. The structures, the band edges, any change in a larger supercell and any hydrogen-like estimate are taken from the first calculation, so those aren't checked.", "levels_above_valence_band": {"(0/−1)": {"VASP_eV": 0.79, "dft_eV": 0.79, "difference_as_percent_of_the_gap": 0.1}, "(−1/−2)": {"VASP_eV": 1.3, "dft_eV": 1.31, "difference_as_percent_of_the_gap": 0.1}}, "formation_energy_from_the_elements_in_mid_gap": {"VASP_eV": 2.27, "dft_eV": 2.28, "difference_as_percent": 0.7}, "search_by_charge": {"+1": "It found no state more than 0.05 eV lower.", "0": "It found no state more than 0.05 eV lower.", "−1": "It found no state more than 0.05 eV lower.", "−2": "It found no state more than 0.05 eV lower."}}}, "HSE06": {"method": {"name": "HSE06 supercell at one k-point, with the atoms relaxed from where r²SCAN left them after a search in PBEsol, and corrected for its size, with r²SCAN's changes of energy in a larger supercell of 128 atoms at four k-points", "program": "Our DFT code, after the semilocal runs in VASP 6.6.1, with our own scripts for the search, the relaxations and the size correction", "known_error": "As it's run here, against 33 measured levels of 4d and 5d metals on a site (21 in Si or Ge), this method was 0.12 eV off on average, or 10% of the gap (32% at worst), and mostly too high, where guessing mid-gap is 26% off. Any that it didn't find in the gap (6) count as at its edge. That passed our mark. The tests of the method as it's run here weren't blind: the calculation, and our rules for which values count, were refined after results on those cases had been seen, though nothing was fitted to them."}, "values": {"host_band_gap_eV": 1.48, "stable_charges": [1, 0, -1, -2], "transition_levels": [{"charges": "+1/0", "above_valence_band_eV": 0.3, "below_conduction_band_eV": 1.18}, {"charges": "0/-1", "above_valence_band_eV": 0.74, "below_conduction_band_eV": 0.74}, {"charges": "-1/-2", "above_valence_band_eV": 1.3, "below_conduction_band_eV": 0.19}], "capture_of_a_carrier": {"check_of_the_relaxation_energy": {"method": "r²SCAN in VASP, on its own structures, corrected for each cell's size", "in_the_first_supercell_at_one_k_point_eV": 0.08, "in_128_atoms_with_four_k_points_eV": 0.08, "note": "With those four the defect's level is a partly filled band, which can hide a real Jahn–Teller distortion, so that cell's value may itself be too low."}, "charge_before": -1, "captures": "hole", "zero_phonon_line_eV": 0.74, "relaxation_energy_eV": 0.11, "mean_phonon_energy_meV": 23, "huang_rhys_factor": 4.8, "classical_barrier_to_nonradiative_capture_eV": 0.89, "emission_peak_if_radiative_eV": 0.63, "emission_width_at_300_K_eV": 0.19}}}, "DD-RSH-CAM": {"method": {"name": "DD-RSH-CAM supercell at one k-point, with the atoms relaxed from where r²SCAN left them after a search in PBEsol, and corrected for its size, with r²SCAN's changes of energy in a larger supercell of 128 atoms at four k-points", "program": "Our DFT code, after the semilocal runs in VASP 6.6.1, with our own scripts for the search, the relaxations and the size correction", "known_error": "As it's run here, against 31 measured levels of 4d and 5d metals on a site (21 in Si or Ge), this method was 0.17 eV off on average, or 13% of the gap (32% at worst), and mostly too high, where guessing mid-gap is 25% off. Any that it didn't find in the gap (6) count as at its edge. That passed our mark. It gave no value for 2 more. The tests of the method as it's run here weren't blind: the calculation, and our rules for which values count, were refined after results on those cases had been seen, though nothing was fitted to them."}, "values": {"host_band_gap_eV": 1.71, "stable_charges": [1, 0, -1, -2], "transition_levels": [{"charges": "+1/0", "above_valence_band_eV": 0.34, "below_conduction_band_eV": 1.37}, {"charges": "0/-1", "above_valence_band_eV": 0.77, "below_conduction_band_eV": 0.94}, {"charges": "-1/-2", "above_valence_band_eV": 1.33, "below_conduction_band_eV": 0.38}], "capture_of_a_carrier": {"check_of_the_relaxation_energy": {"method": "r²SCAN in VASP, on its own structures, corrected for each cell's size", "in_the_first_supercell_at_one_k_point_eV": 0.08, "in_128_atoms_with_four_k_points_eV": 0.09, "note": "With those four the defect's level is a partly filled band, which can hide a real Jahn–Teller distortion, so that cell's value may itself be too low."}, "charge_before": 0, "captures": "electron", "zero_phonon_line_eV": 0.94, "relaxation_energy_eV": 0.11, "mean_phonon_energy_meV": 25, "huang_rhys_factor": 4.4, "classical_barrier_to_nonradiative_capture_eV": 1.54, "emission_peak_if_radiative_eV": 0.83, "emission_width_at_300_K_eV": 0.19}}}}, "agreement": "The functionals r²SCAN, HSE06 and DD-RSH-CAM agree that this defect can turn positive (a donor level) or negative (an acceptor level), and that it is stable at a charge of +1, 0, −1 and −2. A level counts here however deep it is, and needn't dope the crystal. Further charges may be stable in r²SCAN. Of the levels that can be compared, (−1/−2) differs most: r²SCAN, HSE06 and DD-RSH-CAM put it 88%, 88% and 78% of the way up their gaps, and differ by 10% of the gap. Levels that aren't settled in r²SCAN are left out of this comparison, and may differ more. These results aren't independent: the hybrids start from r²SCAN's structures and spins, or from each other's, and try no other charge, and r²SCAN takes HSE06's band edges.", "formation_energy_from_the_elements_in_mid_gap": {"about": "The guest comes from its element at 0 K, and any atom that it replaces returns to its own, so no compound limits their chemical potentials. The Fermi level is in the middle of HSE06's gap, and each method has its own lowest charge there. The elements have r²SCAN's structures and magnetic orders in each method, but for weak moments and moves worth under 0.05 eV, and any change that r²SCAN found in a larger supercell is added in each. Unless it's noted otherwise, the r²SCAN and rev-vdW-DF2 values are VASP's, shifted by our DFT code's difference from it on single points in r²SCAN. The HSE06 value comes from the same code and supercells as its levels, with no dispersion forces. The rev-vdW-DF2 value comes from single points in VASP on r²SCAN's structures and spins, at each charge within 0.5 eV of the lowest in r²SCAN. HSE06's and rev-vdW-DF2's formation energies haven't been checked against measurements. HSE06's value rests on elemental Pt, and a hybrid is poorly suited to a metal with partly filled d bands.", "r²SCAN": {"program": "VASP, shifted towards our DFT code", "charge": 0, "energy_eV": 2.28}, "HSE06": {"program": "our DFT code", "charge": 0, "energy_eV": 2.27, "by_charge_with_fermi_level_at_valence_band_top_eV": {"+1": 1.97, "0": 2.27, "−1": 3.01, "−2": 4.31}}, "rev-vdW-DF2": {"program": "VASP, shifted towards our DFT code", "charge": 0, "energy_eV": 2.07}, "agreement": {"on_the_sign": "they agree", "spread_eV": 0.21, "spread_as_percent_of_the_mean_size": 10}}, "explaining_quantities": {"about": "These are for the first supercell, and the charges that came out stable, except those whose energy is only an estimate. Each functional relaxes from the last one's structure, and stops once it's predicted to gain under 8 meV more (16 in r²SCAN, after its first step), so distances may be a few hundredths of an Å off its own minimum, or still the last one's. One k-point can split bonds that should be equal, by as much as 6% for a soft centre in a narrow gap, and so a splitting of that size doesn't show a real distortion. A guest's move off its site may be false too. Orbitals are Kohn–Sham ones at the supercell's one k-point, which misses the band edges, and count from that functional's own valence-band top with no correction for the cell's charge, so they aren't transition levels. The nearest atoms needn't all be bonded.", "host_band_edges_on_r²SCAN's_structure_with_the_mean_potentials_aligned": {"r²SCAN": {"valence_band_top_eV": 0.0, "conduction_band_bottom_eV": 1.06}, "HSE06": {"valence_band_top_eV": -0.17, "conduction_band_bottom_eV": 1.31}}, "host_static_permittivity_in_r²SCAN_principal_values": [13.1, 13.1, 13.1], "r²SCAN": {"moments_and_shares": "within VASP's atomic spheres", "nearest_atoms_of_the_replaced_atom_Å": {"As": [2.45, 2.45, 2.45, 2.45]}, "by_charge": {"+1": {"is_settled": false, "nearest_atoms_Å": {"As": [2.41, 2.42, 2.42, 2.42]}, "guest_off_its_site_Å": 0.1, "largest_move_of_a_host_atom_Å": 0.13, "the_cell's_moment_μB": 0, "highest_filled_orbital": {"eV": -0.1, "percent_on_the_guest": 39}, "lowest_empty_orbital": {"eV": 0.49, "percent_on_the_guest": 33}}, "0": {"nearest_atoms_Å": {"As": [2.41, 2.42, 2.43, 2.43]}, "guest_off_its_site_Å": 0.09, "largest_move_of_a_host_atom_Å": 0.13, "the_cell's_moment_μB": 1, "moment_on_the_guest_μB": 0.29, "highest_filled_orbital": {"eV": 0.34, "percent_on_the_guest": 30}, "lowest_empty_orbital": {"eV": 0.58, "percent_on_the_guest": 35}}, "-1": {"nearest_atoms_Å": {"As": [2.42, 2.44, 2.44, 2.44]}, "guest_off_its_site_Å": 0.09, "largest_move_of_a_host_atom_Å": 0.07, "the_cell's_moment_μB": 2, "moment_on_the_guest_μB": 0.61, "highest_filled_orbital": {"eV": 0.46, "percent_on_the_guest": 32}, "lowest_empty_orbital": {"eV": 1.0, "percent_on_the_guest": 44}}, "-2": {"nearest_atoms_Å": {"As": [2.41, 2.41, 2.41, 2.43]}, "guest_off_its_site_Å": 0.09, "largest_move_of_a_host_atom_Å": 0.12, "the_cell's_moment_μB": 1, "moment_on_the_guest_μB": 0.33, "highest_filled_orbital": {"eV": 0.85, "percent_on_the_guest": 43}, "lowest_empty_orbital": {"eV": 1.21, "percent_on_the_guest": 46}}}}, "HSE06": {"moments_and_shares": "Hirshfeld's and Voronoi's, in our DFT code", "nearest_atoms_of_the_replaced_atom_Å": {"As": [2.45, 2.45, 2.45, 2.45]}, "by_charge": {"+1": {"nearest_atoms_Å": {"As": [2.41, 2.41, 2.41, 2.41]}, "guest_off_its_site_Å": 0.12, "largest_move_of_a_host_atom_Å": 0.15, "the_cell's_moment_μB": 0, "highest_filled_orbital": {"eV": -0.26, "percent_on_the_guest": 23}, "lowest_empty_orbital": {"eV": 0.78, "percent_on_the_guest": 24}}, "0": {"nearest_atoms_Å": {"As": [2.4, 2.43, 2.43, 2.43]}, "guest_off_its_site_Å": 0.1, "largest_move_of_a_host_atom_Å": 0.16, "the_cell's_moment_μB": 1, "moment_on_the_guest_μB": 0.34, "highest_filled_orbital": {"eV": 0.27, "percent_on_the_guest": 19}, "lowest_empty_orbital": {"eV": 0.9, "percent_on_the_guest": 26}}, "-1": {"nearest_atoms_Å": {"As": [2.42, 2.43, 2.43, 2.43]}, "guest_off_its_site_Å": 0.11, "largest_move_of_a_host_atom_Å": 0.09, "the_cell's_moment_μB": 2, "moment_on_the_guest_μB": 0.73, "highest_filled_orbital": {"eV": 0.39, "percent_on_the_guest": 20}, "lowest_empty_orbital": {"eV": 1.37, "percent_on_the_guest": 32}}, "-2": {"no_atom_moved_in_this_functional": true, "nearest_atoms_Å": {"As": [2.41, 2.41, 2.41, 2.43]}, "guest_off_its_site_Å": 0.09, "largest_move_of_a_host_atom_Å": 0.12, "the_cell's_moment_μB": 1, "moment_on_the_guest_μB": 0.41, "highest_filled_orbital": {"eV": 0.79, "percent_on_the_guest": 28}, "lowest_empty_orbital": {"eV": 1.66, "percent_on_the_guest": 34}}}}, "DD-RSH-CAM": {"moments_and_shares": "Hirshfeld's and Voronoi's, in our DFT code", "nearest_atoms_of_the_replaced_atom_Å": {"As": [2.44, 2.44, 2.44, 2.44]}, "by_charge": {"+1": {"nearest_atoms_Å": {"As": [2.4, 2.4, 2.41, 2.42]}, "guest_off_its_site_Å": 0.1, "largest_move_of_a_host_atom_Å": 0.15, "the_cell's_moment_μB": 0, "highest_filled_orbital": {"eV": -0.25, "percent_on_the_guest": 22}, "lowest_empty_orbital": {"eV": 0.86, "percent_on_the_guest": 23}}, "0": {"nearest_atoms_Å": {"As": [2.4, 2.42, 2.43, 2.43]}, "guest_off_its_site_Å": 0.09, "largest_move_of_a_host_atom_Å": 0.15, "the_cell's_moment_μB": 1, "moment_on_the_guest_μB": 0.34, "highest_filled_orbital": {"eV": 0.26, "percent_on_the_guest": 17}, "lowest_empty_orbital": {"eV": 0.97, "percent_on_the_guest": 24}}, "-1": {"nearest_atoms_Å": {"As": [2.43, 2.43, 2.43, 2.43]}, "guest_off_its_site_Å": 0.11, "largest_move_of_a_host_atom_Å": 0.09, "the_cell's_moment_μB": 2, "moment_on_the_guest_μB": 0.74, "highest_filled_orbital": {"eV": 0.37, "percent_on_the_guest": 18}, "lowest_empty_orbital": {"eV": 1.46, "percent_on_the_guest": 31}}, "-2": {"nearest_atoms_Å": {"As": [2.41, 2.41, 2.41, 2.42]}, "guest_off_its_site_Å": 0.1, "largest_move_of_a_host_atom_Å": 0.13, "the_cell's_moment_μB": 1, "moment_on_the_guest_μB": 0.42, "highest_filled_orbital": {"eV": 0.76, "percent_on_the_guest": 26}, "lowest_empty_orbital": {"eV": 1.76, "percent_on_the_guest": 33}}}}}, "structure": {"host": {"relaxed_in": "r²SCAN", "relaxed_by": "our DFT code", "cell": {"a": 11.34}, "sites": [["Ga", "4a", 0, 0, 0], ["Ga", "24g", 0.0002, 0.25, 0.25], ["Al", "4b", 0.5, 0.5, 0.5], ["As", "16e", 0.3751, 0.3751, 0.3751], ["As", "16e", 0.875, 0.875, 0.875]], "starting_structure": "an ordered model of a disordered alloy, made by putting other elements into a structure from the Materials Project or the Crystallography Open Database and relaxing it with the learned potential PET-OMat"}, "defect_in_r²SCAN": {"supercell_vectors_Å": [[0.0, 11.34, 0.0], [-11.34, 0.0, 0.0], [0.0, 0.0, 11.34]], "the_16_nearest_atoms_from_the_guest_by_charge_Å": {"+1, not settled": [["As", 1.39, 1.39, -1.41], ["As", -1.47, 1.24, 1.47], ["As", 1.25, -1.46, 1.47], ["As", -1.46, -1.46, -1.26], ["Ga", 2.8, 2.8, 0.02], ["Ga", -2.86, 2.75, 0.02], ["Ga", 2.76, -2.86, 0.02], ["Ga", -0.02, 2.8, -2.81], ["Ga", -0.03, 2.76, 2.86], ["Ga", 2.81, -0.03, -2.81], ["Ga", 2.76, -0.03, 2.86], ["Ga", -2.86, -0.03, -2.77], ["Ga", -0.02, -2.87, -2.77], ["Ga", -2.9, -2.9, 0.07], ["Ga", -0.08, -2.91, 2.91], ["Ga", -2.91, -0.08, 2.91]], "0": [["As", -1.47, -1.46, -1.24], ["As", 1.4, 1.4, -1.39], ["As", -1.5, 1.29, 1.41], ["As", 1.3, -1.49, 1.42], ["Ga", -0.03, -2.85, -2.73], ["Ga", -2.85, -0.03, -2.73], ["Ga", -0.04, 2.75, 2.83], ["Ga", -0.01, 2.8, -2.79], ["Ga", 2.76, -0.04, 2.84], ["Ga", 2.81, -0.01, -2.79], ["Ga", 2.81, 2.81, 0.01], ["Ga", 2.8, -2.88, 0.05], ["Ga", -2.88, 2.8, 0.04], ["Ga", -0.05, -2.89, 2.89], ["Ga", -2.89, -0.05, 2.89], ["Ga", -2.91, -2.91, 0.08]], "-1": [["As", 1.4, 1.4, -1.4], ["As", -1.46, 1.3, 1.46], ["As", 1.3, -1.46, 1.46], ["As", -1.46, -1.46, -1.3], ["Ga", 2.79, 2.79, 0.0], ["Ga", 2.79, -0.01, -2.79], ["Ga", -0.01, 2.79, -2.79], ["Ga", -0.06, 2.76, 2.86], ["Ga", -2.86, 2.76, 0.06], ["Ga", 2.76, -0.06, 2.86], ["Ga", 2.76, -2.86, 0.06], ["Ga", -2.86, -0.06, -2.76], ["Ga", -0.06, -2.86, -2.76], ["Ga", -2.89, -2.88, 0.04], ["Ga", -0.04, -2.89, 2.89], ["Ga", -2.89, -0.04, 2.89]], "-2": [["As", 1.35, 1.35, -1.48], ["As", -1.52, 1.35, 1.3], ["As", 1.35, -1.52, 1.3], ["As", -1.41, -1.42, -1.38], ["Ga", 2.75, -0.11, 2.72], ["Ga", -0.11, 2.75, 2.72], ["Ga", 2.77, 2.77, -0.12], ["Ga", 0.0, -2.88, 2.76], ["Ga", -2.88, 0.0, 2.76], ["Ga", 0.01, 2.78, -2.88], ["Ga", 2.78, 0.01, -2.88], ["Ga", -2.84, -0.06, -2.84], ["Ga", -0.06, -2.85, -2.84], ["Ga", -2.9, 2.81, -0.02], ["Ga", 2.81, -2.9, -0.03], ["Ga", -2.86, -2.87, -0.09]]}}}, "notes": {"on all the methods": ["Charges from +3 to −3 were calculated, in a supercell of 64 atoms whose images lie 11.3 Å apart. There, at one mean-value k-point, away from Γ, VASP relaxed 56 defect structures with PBEsol, and then, with r²SCAN, the best at each charge that the defect held. A relaxation stops, often at its first step in the second functional, once it is predicted to gain under 4 meV more in the first or 8 meV in the second (16 after its first step), and that gain is counted. One that runs out of steps may have up to 50 meV left. The size correction (after Kumagai and Oba) uses a static permittivity of 13.1. Of the structures in PBEsol, 32 began from random distortions, at charges of +2, +1, 0, −1, −2 and −3. Where PBEsol left other forms near the best there, the lowest few were relaxed in r²SCAN too. That stage found no clearly lower state that is counted.", "Only the nearest neighbours are listed, so longer bonds may be left out.", "Every value leaves out spin–orbit coupling, which in r²SCAN narrows the host's gap by 0.10 eV (10%). It is strong in the 5d shell of Pt, so any level or spin that involves that shell is less sure.", "The host was relaxed with its symmetry kept. On a coarser k-mesh that both codes took, VASP's gap with the supercell's PAW files differs from our DFT code's in HSE06 by −0.015 eV (−1.0%), and in DD-RSH-CAM by −0.066 eV (−3.8%). The conduction-band bottom is set by our DFT code's gap, so depths below it from VASP's cells would change by as much against VASP's own.", "DD-RSH-CAM's share of exact exchange comes from the electronic permittivity in r²SCAN, and wasn't made self-consistent. Fitted to the screening in the random-phase approximation on r²SCAN's bands, its inverse range is 1.20 Å⁻¹.", "The search can still miss a lower structure. In 91 settled defects of a random sample, twelve further random starting structures at each charge that they held lowered the least energy at some Fermi level by over 0.1 eV in 11, in r²SCAN's first supercell. The median of those falls was 0.4 eV (17% of the gap), and the largest 1.9 eV. Counting unstable charges too, 27 of 424 states fell by over 0.1 eV. This record's values include no such further random structures.", "To scale any error here, 0.1 eV is 6.7% of this crystal's gap in HSE06. The tests and other runs of ours that the methods' notes cite mostly used earlier builds of the programs."], "on r²SCAN": ["Aligned by the mean electrostatic potential, HSE06's valence-band top lies 0.17 eV below r²SCAN's, and its conduction-band bottom 0.25 eV above r²SCAN's, whose gap is 1.06 eV with the supercell's settings. Unless it is said below, a deep level stays put while those edges move, so its depth changes by that edge's shift.", "With r²SCAN, VASP also relaxed the states that are stable or nearly so in a larger supercell, of 128 atoms whose images lie 16.0 Å apart, and corrected them likewise. That changed their energies by +0.29 eV at +1, +0.18 eV at 0, +0.20 eV at −1 and +0.12 eV at −2. In that cell they and the perfect crystal were last relaxed with four k-points in place of one, which by itself changed their energies by up to 0.15 eV. The results include those changes, while the structures and the relaxation that follows a capture are the first cell's. Any other charge takes the change of the nearest one that was repeated. Counting from the valence-band top, the first cell alone gave (+1/0) at 0.49 eV; (0/−1) at 0.77 eV; (−1/−2) at 1.38 eV. Not all of that is settled. A still larger cell might move (+1/0) and the formation energy by up to as much again, either way.", "It isn't clear whether one of its orbitals shifts with a band edge from r²SCAN to HSE06, which leaves its donor level (between 1.10 and 1.45 eV below the conduction-band bottom) unsettled.", "At a charge of +1, it has 4 As at 2.42 Å, where Al had 4 As at 2.45 Å. At a charge of 0, with one unpaired electron and 41% of the atoms' spin on one Pt, it has 4 As at 2.42 Å, where Al had 4 As at 2.45 Å. At a charge of −1, with two unpaired electrons and 46% of the atoms' spin on one Pt, it has 4 As at 2.43 Å, where Al had 4 As at 2.45 Å. At a charge of −2, with one unpaired electron and 49% of the atoms' spin on one Pt, it has 4 As at 2.42 Å, where Al had 4 As at 2.45 Å.", "These energies put the crystal 2 meV per atom above its competing phases of other formulas, which is within the functional's error, so it is taken as level with them, which narrows the chemical potentials' range or fixes them.", "At a charge of −1 the defect can capture a hole from the valence-band top, which frees 0.79 eV. The atoms then move, by 1.5 amu^½ Å in mass-weighted distance, and give 0.08 eV to phonons, so the emission peaks at 0.72 eV. They relax too little within the cell for the phonons' energy to be told from noise, but by a classical estimate the band is 0.15 eV wide at half its height at 300 K. As it came, that energy is 26 meV, for a Huang–Rhys factor of 3.0, which is only for information. The two states' parabolas cross 1.7 eV up, which is the classical barrier to capture without light. Any error in HSE06's gap passes into these energies. This isn't the light of a transition within Pt's own d or f shells, which wasn't calculated. With so little relaxation the barrier can't be told from noise either. In our tests of an earlier version of this method in GaN, emission peaks were 0.15 to 0.9 eV too low, or 4 to 26% of its gap.", "Where Pt has a partly filled d or f shell, its levels are less sure, since r²SCAN misplaces such a shell. That near the conduction-band bottom, and at so high a charge, (−1/−2) may not lie in the gap at all, given the error of the correction for the cell's size.", "These numbers aren't settled, and are only for information. With the Fermi level at the valence-band top, the formation energy came out at 3.52 eV at a charge of +3, 2.60 eV at +2 and 2.16 eV at +1. Counted from the valence-band top, the runs put the level (+1/0) at 0.38 eV.", "At a charge of −3, where it isn't stable, the last carriers may be the band's own, which only so small a cell holds near the defect. The level (−1/−2) lies inside r²SCAN's own conduction band, and would leave the gap if it moved with that edge to HSE06's.", "The chemical potentials rest on energies at 0 K in r²SCAN, by our DFT code, of the elements, the host and any competing phases, each relaxed within its symmetry and searched for lower magnetic states in small cells. Those phases were picked from lists of known and predicted crystals by earlier calculations and learned potentials' estimates, so one may have been missed. Unmeasured cells that seem to be only the host with a little of the guest weren't counted."], "on HSE06": ["Our DFT code then relaxed the perfect cell and eight of the defect's structures in HSE06, on the same lattice. The perfect cell's atoms hardly moved. The valence-band top and the gap of 1.48 eV are HSE06's by our DFT code for the crystal's own cell, whose atoms were relaxed likewise, but on a k-mesh and with its symmetry kept. That hardly changed the gap.", "At each structure's end our DFT code searched for a lower electronic state, with the net spin free. The atoms were held in that search, so it can miss a state that is lower only once they have moved. For the states that count it found none more than 0.03 eV lower.", "With r²SCAN, VASP also relaxed the states that are stable or nearly so in a larger supercell, of 128 atoms whose images lie 16.0 Å apart, and corrected them likewise. That changed their energies by +0.29 eV at +1, +0.18 eV at 0, +0.20 eV at −1 and +0.12 eV at −2. In that cell they and the perfect crystal were last relaxed with four k-points in place of one, which by itself changed their energies by up to 0.15 eV. HSE06 wasn't run in that cell, and its energies at those charges are given the same changes. A still larger cell might move a level by up to as much again, either way. Any other charge takes the change of the nearest one that was repeated.", "As the Fermi level rises through the gap, the defect's charge goes from +1 to 0, then −1, then −2. (+1/0) lies 0.30 eV above the valence-band top and 1.18 eV below the conduction-band bottom. (0/−1) lies 0.74 eV above the valence-band top and 0.74 eV below the conduction-band bottom. (−1/−2) lies 1.30 eV above the valence-band top and 0.19 eV below the conduction-band bottom.", "Counting from the valence-band top, the study from r²SCAN's energies, in the same gap, has (+1/0) at 0.38 eV; (0/−1) at 0.79 eV; (−1/−2) at 1.30 eV. Not all of that study's levels are settled.", "At a charge of +1, it has 4 As at 2.41 Å, where Al had 4 As at 2.45 Å. At a charge of 0, with one unpaired electron and 61% of the atoms' spin on one Pt and two As, it has 4 As at 2.42 Å, where Al had 4 As at 2.45 Å. At a charge of −1, with two unpaired electrons and 36% of the atoms' spin on one Pt, it has 4 As at 2.43 Å, where Al had 4 As at 2.45 Å. At a charge of −2, with one unpaired electron and 41% of the atoms' spin on one Pt, it has 4 As at 2.42 Å, where Al had 4 As at 2.45 Å.", "The defect's own relaxation in HSE06 gained 0.02 eV at +3, 0.01 eV at +2, 0.01 eV at +1, 0.01 eV at 0, 0.00 eV at −1, 0.00 eV at −2 and 0.00 eV at −3.", "At a charge of −1 the defect can capture a hole from the valence-band top, which frees 0.74 eV. The atoms then move, by 2.0 amu^½ Å in mass-weighted distance, and give 0.11 eV to phonons, so the emission peaks at 0.63 eV. By the forces that set off that motion, the phonons' mean energy is 23 meV, and so the Huang–Rhys factor is 4.8. That makes the band 0.12 eV wide at half its height in the cold, and 0.19 eV at 300 K. The two states' parabolas cross 0.89 eV up, which is the classical barrier to capture without light. Any error in HSE06's gap passes into these energies. Stiff modes rule the phonons' mean energy, so the Huang–Rhys factor is a lower bound. This isn't the light of a transition within Pt's own d or f shells, which wasn't calculated. This hybrid's light, as it's calculated here, wasn't checked against measurement.", "Where Pt has a partly filled d or f shell, its levels are less sure, since its starting structures and spins come from semilocal functionals, and a hybrid too can misplace such a shell. That near the conduction-band bottom, and at so high a charge, (−1/−2) may not lie in the gap at all, given the error of the correction for the cell's size."], "on DD-RSH-CAM": ["Our DFT code then relaxed the perfect cell and eight of the defect's structures in DD-RSH-CAM, on the same lattice. The perfect cell's atoms moved by up to 0.01 Å, which gained 0.00 eV, and the defect's structures were given the same moves beforehand. The valence-band top and the gap of 1.71 eV are DD-RSH-CAM's by our DFT code for the crystal's own cell, whose atoms were relaxed likewise, but on a k-mesh and with its symmetry kept. That hardly changed the gap. DD-RSH-CAM's share of exact exchange falls from 100% at short range to 9% at long range, which is the inverse of the crystal's electronic permittivity, and is half way between at 0.4 Å.", "At each structure's end our DFT code searched for a lower electronic state, with the net spin free. The atoms were held in that search, so it can miss a state that is lower only once they have moved. For the states that count it found none more than 0.03 eV lower.", "With r²SCAN, VASP also relaxed the states that are stable or nearly so in a larger supercell, of 128 atoms whose images lie 16.0 Å apart, and corrected them likewise. That changed their energies by +0.29 eV at +1, +0.18 eV at 0, +0.20 eV at −1 and +0.12 eV at −2. In that cell they and the perfect crystal were last relaxed with four k-points in place of one, which by itself changed their energies by up to 0.15 eV. DD-RSH-CAM wasn't run in that cell, and its energies at those charges are given the same changes. A still larger cell might move a level by up to as much again, either way. Any other charge takes the change of the nearest one that was repeated.", "As the Fermi level rises through the gap, the defect's charge goes from +1 to 0, then −1, then −2. (+1/0) lies 0.34 eV above the valence-band top and 1.37 eV below the conduction-band bottom. (0/−1) lies 0.77 eV above the valence-band top and 0.94 eV below the conduction-band bottom. (−1/−2) lies 1.33 eV above the valence-band top and 0.38 eV below the conduction-band bottom.", "Counting from the valence-band top, the study from r²SCAN's energies, in HSE06's gap of 1.5 eV, has (+1/0) at 0.38 eV; (0/−1) at 0.79 eV; (−1/−2) at 1.30 eV. That puts (+1/0) 1.10 eV, (0/−1) 0.69 eV and (−1/−2) 0.18 eV below HSE06's conduction-band bottom. Not all of that study's levels are settled.", "At a charge of +1, it has 4 As at 2.41 Å, where Al had 4 As at 2.44 Å. At a charge of 0, with one unpaired electron and 62% of the atoms' spin on one Pt and two As, it has 4 As at 2.40 to 2.43 Å, where Al had 4 As at 2.44 Å. At a charge of −1, with two unpaired electrons and 37% of the atoms' spin on one Pt, it has 4 As at 2.43 Å, where Al had 4 As at 2.44 Å. At a charge of −2, with one unpaired electron and 42% of the atoms' spin on one Pt, it has 4 As at 2.41 Å, where Al had 4 As at 2.44 Å.", "The defect's own relaxation in DD-RSH-CAM gained 0.02 eV at +3, 0.00 eV at +2, 0.01 eV at +1, 0.01 eV at 0, 0.01 eV at −1, 0.01 eV at −2 and 0.01 eV at −3.", "At a charge of 0 the defect can capture an electron from the conduction-band bottom, which frees 0.94 eV. The atoms then move, by 2.0 amu^½ Å in mass-weighted distance, and give 0.11 eV to phonons, so the emission peaks at 0.83 eV. By the forces that set off that motion, the phonons' mean energy is 25 meV, and so the Huang–Rhys factor is 4.4. That makes the band 0.12 eV wide at half its height in the cold, and 0.19 eV at 300 K. The two states' parabolas cross 1.5 eV up, which is the classical barrier to capture without light. Any error in DD-RSH-CAM's gap passes into these energies. Stiff modes rule the phonons' mean energy, so the Huang–Rhys factor is a lower bound. This isn't the light of a transition within Pt's own d or f shells, which wasn't calculated. This hybrid's light, as it's calculated here, wasn't checked against measurement.", "Where Pt has a partly filled d or f shell, its levels are less sure, since its starting structures and spins come from semilocal functionals, and a hybrid too can misplace such a shell."]}, "run_times": ["HSE06 single point, with a search for lower states, in our DFT code, 2 runs (64 atoms): 681 to 1,074 s each on 8 vCPUs (AMD EPYC, Intel Xeon).", "HSE06 relaxation, with a search for lower states, in our DFT code, 10 runs (64 atoms): 155 to 1,632 s each on 8 vCPUs (AMD EPYC, Intel Xeon).", "HSE06 band edges of the host in our DFT code, 2 runs (16 atoms): 21 to 26 s each on 16 vCPUs (AMD EPYC).", "HSE06 relaxation of the host's own cell in our DFT code (16 atoms): 37 s on 16 vCPUs (Intel Xeon).", "DD-RSH-CAM single point, with a search for lower states, in our DFT code, 2 runs (64 atoms): 760 to 971 s each on 8 vCPUs (Intel Xeon).", "DD-RSH-CAM relaxation, with a search for lower states, in our DFT code, 9 runs (64 atoms): 540 to 8,692 s each on 8 vCPUs (AMD EPYC, Intel Xeon).", "DD-RSH-CAM band edges of the host in our DFT code, 2 runs (16 atoms): 25 to 32 s each on 16 vCPUs (AMD EPYC).", "DD-RSH-CAM relaxation of the host's own cell in our DFT code (16 atoms): 61 s on 8 vCPUs (AMD EPYC).", "HSE06 single point of a reference in our DFT code, 2 runs (1 atoms): 9 s each on 8 vCPUs (AMD EPYC).", "r²SCAN single point, with a search for lower states, in our DFT code, 5 runs (64 atoms): 88 to 357 s each on 8 vCPUs (AMD EPYC, Intel Xeon).", "r²SCAN single point of a reference in our DFT code, 2 runs (1 atoms): 3 s each on 8 vCPUs (AMD EPYC)."]}